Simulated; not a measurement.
{"formula": "Y4AlSi3", "space_group": "Pmm2", "property": "optical response and colour of a metal", "method": {"name": "r²SCAN", "program": "dft", "known_error": "In our tests on 21 metals, its reflectance near 633 nm missed the measured one by 4 percentage points in the median, but by 19 to 28 in copper, TiN and AuAl₂, and in an earlier test by 38 in VN."}, "notes": ["The spectrum is that of independent particles, without local fields or spin–orbit coupling. The free electrons' damping isn't calculated, but taken as 0.1 eV. The transitions between bands are smeared by 0.1 eV, and their lifetimes, which would smooth peaks and dips, are left out.", "A reflectance is a flat surface's at normal incidence, and the colour is that of its mirror reflection in daylight. They and ε are means over polarisations. The film is free-standing and has that mean ε, and the sunlight is AM1.5G. The sphere is far smaller than the wavelength, and a value for a range is a mean over photon energy.", "The lowest plasmon is taken as the first energy at which ε₁ rises through zero with an ε₂ under 2, or under 5 if that zero is sharp. The strongest peak of energy loss can lie far higher. Over 8 eV ε₁ often grazes zero, so the plasmon can be many eV wide, and another zero could have counted. Its energy hasn't been tested against measurement."], "values": {"unscreened_plasma_energy_of_free_electrons_eV": 3.39, "least_unscreened_plasma_energy_over_polarisations_eV": 1.73, "polarisation_of_plasmon_and_onset": "along a", "lowest_plasmon_eV": 14.59, "interband_onset_eV": null, "reflectance_percent": {"450 nm": 42, "550 nm": 42, "633 nm": 42, "650 nm": 42}, "permittivity_at_633_nm": {"ε1": 6.9, "ε2": 13}, "interband_ε2": {"0.5 eV": 24, "0.75 eV": 25, "1 eV": 19, "1.25 eV": 13, "1.5 eV": 11, "2 eV": 13, "3 eV": 13, "5 eV": 8.7}, "colour_CIELAB": {"L*": 71, "a*": 0, "b*": 0, "C*": 0}, "sunlight_absorbed_by_an_opaque_piece_percent": 53, "daylight_through_a_10_nm_film_percent": 32, "width_of_hyperbolic_range_eV": 0.0, "absorption_of_a_small_sphere_in_water_um2_per_um3": {"400 to 700 nm": 14, "700 to 1350 nm": 7.8}, "mean_interband_ε2_from_800_to_2500_nm": 18}, "structure": {"cell": {"a": 3.907, "b": 4.321, "c": 10.711}, "sites": [["Y", "1a", 0, 0, 0], ["Y", "1b", 0, 0.5, 0.4927], ["Y", "1c", 0.5, 0, 0.2754], ["Y", "1d", 0.5, 0.5, 0.7799], ["Al", "1a", 0, 0, 0.7076], ["Si", "1b", 0, 0.5, 0.213], ["Si", "1c", 0.5, 0, 0.5574], ["Si", "1d", 0.5, 0.5, 0.064]], "relaxed_in": "r²SCAN", "starting_structure": "a guess, made by putting other elements into a structure that a learned potential had relaxed, and scaling its cell"}, "ground_state": {"method": "r²SCAN", "program": "dft", "energy_above_hull_meV_per_atom": 8, "magnetic_order": "none"}, "notes_on_the_results": {"notes": ["The free electrons' plasma energy is 3.39 eV (5.0 along a, 1.7 along b and 2.5 along c). The plasmon is given for light polarised along a, where the crystal conducts best. That polarisation's ε₁ first rises through zero at 1.56 eV, but with an ε₂ of 13 that is too damped to count as a plasmon. The lowest zero that is sharp, or has little loss, is the plasmon at 14.59 eV.", "Up to 8 eV, the mean ε₂ of the transitions between bands has a local peak of 14 at 3.2 eV. For light polarised along a, the ε₂ of the transitions between bands is already over 1 at 0.3 eV, the lowest energy that is looked at, so no onset is given. A clear window, in which it stays under 1 just above the plasmon, is looked for only where the plasmon lies under 5 eV.", "At 633 nm, depending on the polarisation, it reflects 40% along a, 45% along b and 41% along c, a contrast of 5 points.", "The absorption of a small sphere of it in water has no strong, clear peak between 0.5 and 5 eV, but rises to 51 μm² per μm³ by 5 eV. The sphere's plasmon needs ε₁ near −3.5 and a small ε₂.", "From 3.67 eV to 5.46 eV, ε₁ is negative for one polarisation and positive for another, and that is the widest of several such stretches. But to count as hyperbolic it has to be larger in size than ε₂ in both, and no such range is 0.05 eV wide. Within that stretch it comes nearest at 4.80 eV, where ε is −1.4 + 8.0i along a, 0.39 + 8.7i along b and 1.5 + 8.1i along c."]}, "run_times": {"this_property": ["r²SCAN single point with independent-particle optics (8 atoms, 336 k-points, 168-point k-mesh for the optics, 104 bands, k·p interpolation between the k-points): 74 s on 4 vCPUs (AMD EPYC)."]}}